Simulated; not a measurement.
{"formula": "Nb4C2AsS", "space_group": "P-6m2", "property": "orbital make-up of the electronic states", "method": {"name": "r²SCAN, with Löwdin's projections of the states", "program": "our DFT code", "known_error": "In our tests on 61 crystals, our DFT code and VASP agreed within 0.05 eV on a centre and 1 point on a share nine times in ten, but another choice of orbitals often changes a share by 10 to 60% of itself, and typically moves a centre by 0.1 eV, or by 0.3 for an early metal's d and 0.7 for a metal's p."}, "notes": ["Our DFT code projects the states on free atoms' orbitals, made orthogonal by Löwdin's method, and our own script averages over energy, so counts and shares are approximate.", "A shell's centre is the mean energy of the middle 80% of its filled states, over all its element's atoms, and its marks are the means around their 10% and 90% points. Its count includes its share of the bonds, so a formally empty shell has one too.", "Energies are from the Fermi level, and states are counted down to −17 eV. A shell may have gaps between its marks, so its centre is a mean and needn't be a level. Weight in a distant band can pull a mark far out, and the centre too.", "Densities of states are of both spins, and are converged to about 5%, except beside narrow peaks and in dips. Those at the Fermi level are averaged over about 0.1 eV, so beside a steep edge they take in its tail.", "The rest of the states lies in shells that aren't named, such as most elements' outer s, or in no orbital, as between the atoms. Most metals' empty p shells aren't projected on, so their neighbours' counts and shares take in part of that weight."], "structure": {"cell": {"a": 3.337, "c": 11.679}, "sites": [["Nb", "2g", 0, 0, 0.3479], ["Nb", "2h", "1/3", "2/3", 0.1591], ["C", "2i", "2/3", "1/3", 0.2543], ["As", "1a", 0, 0, 0], ["S", "1d", "1/3", "2/3", 0.5]], "relaxed_in": "r²SCAN", "starting_structure": "a calculated one from the Open Quantum Materials Database"}, "values": {"filled_shells": {"Nb 4d": {"electrons_per_atom": 4.1, "centre_eV": -3.96, "lower_mark_eV": null, "upper_mark_eV": -0.9}, "C 2p": {"electrons_per_atom": 3.2, "centre_eV": -4.85, "lower_mark_eV": -6.4, "upper_mark_eV": -3.3}, "As 4s": {"electrons_per_atom": 1.5, "centre_eV": -11.93, "lower_mark_eV": -13.2, "upper_mark_eV": -8.9}, "As 4p": {"electrons_per_atom": 3.6, "centre_eV": -3.99, "lower_mark_eV": -6.3, "upper_mark_eV": -1.5}, "S 3p": {"electrons_per_atom": 4.5, "centre_eV": -5.77, "lower_mark_eV": -7.5, "upper_mark_eV": -3.4}}, "states_at_the_fermi_level_per_eV_per_atom": 0.37, "mean_states_per_eV_per_atom_in_ranges_from_the_fermi_level": {"−1.5 to 0 eV": 0.27, "−0.3 to 0 eV": 0.35, "0 to 0.3 eV": 0.44, "0 to 1.5 eV": 0.64}, "shares_at_the_fermi_level_percent": {"Nb 4d": 79, "As 4p": 6, "S 3p": 5, "C 2p": 5, "the rest": 4}, "states_at_the_fermi_level_per_eV_per_atom_of_its_element": {"Nb 4d": 0.59, "C 2p": 0.076, "As 4s": 0.014, "As 4p": 0.17, "S 3p": 0.16}}, "ground_state": {"method": "r²SCAN", "program": "our DFT code", "energy_above_hull_meV_per_atom": 22, "magnetic_order": "none"}, "notes_on_the_results": {"notes": ["Part of Nb 4d lies far down, among the s bands, which pull its lower mark down to −9.3 eV, so that isn't given as a value.", "Within 1.5 eV of the Fermi level the density of states, per eV and atom and averaged over about 0.1 eV, is highest (1.05) at the upper end of that range. Within 1.5 eV of the Fermi level it is lowest (0.20) at −1.35 eV."]}, "run_times": {"this_property": ["Our DFT code, r²SCAN single point with density of states (8 atoms, 432 k-points, 3,174-point k-mesh for the density of states): 58 s on 4 vCPUs (AMD EPYC)."]}}